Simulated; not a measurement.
{"formula": "La2RhIr3As4", "space_group": "P-4m2", "property": "orbital make-up of the electronic states", "method": {"name": "r²SCAN, with Löwdin's projections of the states", "program": "our DFT code", "known_error": "In our tests on 61 crystals, our DFT code and VASP agreed within 0.05 eV on a centre and 1 point on a share nine times in ten, but another choice of orbitals often changes a share by 10 to 60% of itself, and typically moves a centre by 0.1 eV, or by 0.3 for an early metal's d and 0.7 for a metal's p."}, "notes": ["Our DFT code projects the states on free atoms' orbitals, made orthogonal by Löwdin's method, and our own script averages over energy, so counts and shares are approximate.", "A shell's centre is the mean energy of the middle 80% of its filled states, over all its element's atoms, and its marks are the means around their 10% and 90% points. Its count includes its share of the bonds, so a formally empty shell has one too.", "Energies are from the Fermi level, and states are counted down to −12 eV, or −17 for La 5d, As 4s and As 4p. A shell may have gaps between its marks, so its centre is a mean and needn't be a level. Weight in a distant band can pull a mark far out, and the centre too.", "Densities of states are of both spins, and are converged to about 5%, except beside narrow peaks and in dips. Those at the Fermi level are averaged over about 0.1 eV, so beside a steep edge they take in its tail.", "The rest of the states lies in shells that aren't named, such as most elements' outer s, or in no orbital, as between the atoms. Most metals' empty p shells aren't projected on, so their neighbours' counts and shares take in part of that weight.", "The d shell of La is wide enough to take in part of the neighbours' states, so its weight in the filled states and at the Fermi level can be too high.", "The f shell of La is empty in the free atom, so its count is mixed in from other states, and its weight in the filled states and at the Fermi level depends much on the projection.", "These states are calculated without spin–orbit coupling, which would split Ir 5d.", "The remaining notes are on the crystal's structure and ground state.", "The magnetic orders were compared without spin–orbit coupling, which is strong on Rh, and can change which is lowest."], "caution": "The crystal's structure or ground state is in some doubt; see the notes after the results.", "structure": {"cell": {"a": 4.363, "c": 9.847}, "sites": [["La", "2g", 0, 0.5, 0.2554], ["Rh", "1a", 0, 0, 0], ["Ir", "1b", 0.5, 0.5, 0], ["Ir", "2g", 0, 0.5, 0.6148], ["As", "1c", 0.5, 0.5, 0.5], ["As", "1d", 0, 0, 0.5], ["As", "2g", 0, 0.5, 0.8657]], "relaxed_in": "r²SCAN", "starting_structure": "a calculated one from the Alexandria database"}, "values": {"filled_shells": {"La 5d": {"electrons_per_atom": 2.2, "centre_eV": -2.94, "lower_mark_eV": null, "upper_mark_eV": -0.4}, "La 4f": {"electrons_per_atom": 0.2, "centre_eV": -2.0, "lower_mark_eV": -5.2, "upper_mark_eV": -0.3}, "Rh 4d": {"electrons_per_atom": 8.2, "centre_eV": -2.78, "lower_mark_eV": -5.0, "upper_mark_eV": -1.2}, "Ir 5d": {"electrons_per_atom": 7.9, "centre_eV": -3.23, "lower_mark_eV": -5.7, "upper_mark_eV": -1.3}, "As 4s": {"electrons_per_atom": 1.5, "centre_eV": -12.16, "lower_mark_eV": -13.2, "upper_mark_eV": -6.9}, "As 4p": {"electrons_per_atom": 3.4, "centre_eV": -4.65, "lower_mark_eV": -6.8, "upper_mark_eV": -1.2}}, "states_at_the_fermi_level_per_eV_per_atom": 0.53, "mean_states_per_eV_per_atom_in_ranges_from_the_fermi_level": {"−1.5 to 0 eV": 0.54, "−0.3 to 0 eV": 0.53, "0 to 0.3 eV": 0.52, "0 to 1.5 eV": 0.39}, "shares_at_the_fermi_level_percent": {"Ir 5d": 28, "As 4p": 22, "La 5d": 21, "Rh 4d": 14, "La 4f": 4, "As 4s": 3, "the rest": 7}, "states_at_the_fermi_level_per_eV_per_atom_of_its_element": {"La 5d": 0.56, "La 4f": 0.11, "Rh 4d": 0.75, "Ir 5d": 0.5, "As 4s": 0.039, "As 4p": 0.29}}, "ground_state": {"method": "r²SCAN", "program": "our DFT code", "energy_above_hull_meV_per_atom": 2, "magnetic_order": "ferromagnetic", "kind_of_order_is_decided_in_this_method": false}, "notes_on_the_results": {"notes": ["Part of La 5d lies far down, among the s bands, which pull its lower mark down to −9.2 eV, so that isn't given as a value.", "Within 1.5 eV of the Fermi level the density of states, per eV and atom and averaged over about 0.1 eV, is highest (0.80) at the lower end of that range. Within 1.5 eV of the Fermi level it is lowest (0.27) at +0.95 eV.", "The remaining notes are on the crystal's structure and ground state.", "The magnetic order is undecided, since the lowest states are too close to rank with confidence. DFT often gives a metal weak moments that the real one lacks, so this one's may not be real."]}, "run_times": {"this_property": ["Our DFT code, r²SCAN single point with density of states (10 atoms, 256 k-points, 1,575-point k-mesh for the density of states, spin-polarised): 60 s on 16 vCPUs (AMD EPYC)."]}}